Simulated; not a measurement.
{"formula": "NbFePd14", "space_group": "P4/mmm", "property": "relaxed structure and formation energy", "method": {"name": "r²SCAN", "program": "dft", "known_error": "On magnetic metals in our tests, it missed measured formation enthalpies by 0.08 eV per atom and volumes by 2% on average. Its competing phases and elements may have used any of our builds. Put on one zero, their energies agreed within 0.13 meV per atom in nine of ten, but about one magnetic run in fifty ended in another state."}, "notes": ["A learned potential took the relaxation's first steps, and DFT finished it. No distortion of lower symmetry was looked for, except any that an order of spins or orbitals brings, so the crystal may be unstable against one.", "The hull is built from a list of measured and predicted phases of these elements, in the same method. Most of those were relaxed by a learned potential and then loosely by DFT, which in a few left the potential's cell as it was.", "In our tests the cohesive energies of 22 transition metals missed by 0.4 eV per atom on average, and a compound carries its elements' errors in proportion.", "The states at the Fermi level are averaged over about 0.1 eV.", "A label such as Pd1 counts that element's sites, in the structure's order.", "The formation energy is relative to bcc Nb, ferromagnetic bcc Fe and fcc Pd (ferromagnetic in r²SCAN, unlike the real metal; the moments lower that metal by about 10 meV per Pd atom).", "Our list of phases has no other structure of this formula, so none was compared.", "r²SCAN puts the magnetic metals Cr, Fe and Co too low in energy beside many of their compounds, so one that has been made can seem unstable, most of all where that element is among its competing phases. In our tests, the formation energies of CoSb, Co₂P, Zr₂Co, HfCo₂, FeGe, FeSi and Cr₃Si lay about 0.1 to 0.2 eV per atom above measured ones, but those of Pt's alloys with Cr or Fe (CrPt₃, FePt, FePt₃ and Fe₃Pt) lay about as far below.", "r²SCAN can give a metal moments that are too large, or that the real one lacks, and can choose the wrong order."], "values": {"formation_energy_eV_per_atom": -0.184, "energy_above_hull_meV_per_atom": 37, "cohesive_energy_eV_per_atom": 4.46, "band_gap_eV": 0.0, "states_at_fermi_level_per_eV_per_atom": 0.86, "unenhanced_sommerfeld_coefficient_mJ_per_K2_per_mol_of_atoms": 2.03, "density_g_per_cm3": 11.41, "volume_Å3_per_atom": 14.91, "magnetic_order": "ferromagnetic", "kind_of_order_is_decided_in_this_method": true, "net_moment_μB_per_formula_unit": 4.77, "dimensions_of_bonding": 3, "is_polar": false, "nearest_neighbours_Å": {"Fe–Pd": 2.71, "Pd–Pd": 2.71, "Nb–Pd": 2.72}, "neighbours": {"Nb": "12 Pd (8 at 2.72 and 4 at 2.77 Å) [cuboctahedron]", "Fe": "12 Pd (8 at 2.71 and 4 at 2.77 Å) [cuboctahedron]", "Pd1, Pd2 and Pd3": "12 Pd at 2.77 to 2.80 Å [cuboctahedron]", "Pd4": "8 Pd at 2.71 Å, 2 Nb at 2.77 Å and 2 Fe at 2.77 Å [cuboctahedron]", "Pd5": "1 Fe at 2.71 Å, 10 Pd at 2.71 to 2.80 Å and 1 Nb at 2.72 Å [cuboctahedron]"}, "shortest_distances_of_other_pairs_Å": {"Nb–Fe": 3.92}, "lowest_mixture_of_other_formulas": [{"formula": "NbPd8", "space_group": "I4/mmm", "share_of_atoms": 0.562, "formation_energy_eV_per_atom": -0.299, "structure_is_from": "OQMD"}, {"formula": "FePd5", "space_group": "Cmmm", "share_of_atoms": 0.25, "formation_energy_eV_per_atom": -0.135, "structure_is_from": "Alexandria"}, {"formula": "FePd8", "space_group": "I4/mmm", "share_of_atoms": 0.188, "formation_energy_eV_per_atom": -0.104, "structure_is_from": "OQMD"}], "energy_above_that_mixture_meV_per_atom": 37}, "structure": {"cell": {"a": 5.548, "c": 7.75}, "sites": [["Nb", "1a", 0, 0, 0], ["Fe", "1c", 0.5, 0.5, 0], ["Pd", "1b", 0, 0, 0.5], ["Pd", "1d", 0.5, 0.5, 0.5], ["Pd", "2e", 0, 0.5, 0.5], ["Pd", "2f", 0, 0.5, 0], ["Pd", "8r", 0.2503, 0.2503, 0.2422]], "relaxed_in": "r²SCAN", "before_relaxation": {"source": "a calculated one from the Alexandria database", "space_group": "P4/mmm", "cell": {"a": 5.615, "c": 7.776}, "sites": [["Nb", "1a", 0, 0, 0], ["Fe", "1c", 0.5, 0.5, 0], ["Pd", "1b", 0, 0, 0.5], ["Pd", "1d", 0.5, 0.5, 0.5], ["Pd", "2e", 0, 0.5, 0.5], ["Pd", "2f", 0, 0.5, 0], ["Pd", "8r", 0.2504, 0.2504, 0.2426]]}}, "run_times": {"relaxation_and_ground_state": ["The learned potential PET-OMat, first guess at the structure, which DFT may not use (16 atoms): 11 s on 4 vCPUs (AMD EPYC).", "r²SCAN single point, 5 runs (16 atoms): from 18 s (150 k-points, light settings) to 45 s (192 k-points, spin-polarised, light settings) on 4 vCPUs (Intel Xeon), summing to 2.5 min.", "r²SCAN single point, 9 runs (spin-polarised): from 14 s (16 atoms, 256 k-points, light settings) to 3.6 min (64 atoms, 48 k-points, light settings) on 16 vCPUs, summing to 10 min.", "r²SCAN relaxation (16 atoms, 150 k-points, spin-polarised, 5 steps): 26 s on 16 vCPUs (Intel Xeon).", "r²SCAN single point with band energies (16 atoms, 864 k-points, bands at 100 k-points, spin-polarised): 56 s on 16 vCPUs (Intel Xeon).", "Together these used 3.3 vCPU-hours."]}}